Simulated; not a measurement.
{"material": "Zr3Al", "structure_type": "L12", "space_group": "Pm-3m (221)", "method": "Plane-wave PAW DFT, on a perfect, fully ordered crystal. r²SCAN, PBEsol and RPBE each relaxed it at 0 K within its space group, and searched its primitive cell for a lower electronic or magnetic state. Each keeps its own lattice. The main method is r²SCAN, whose lattice and moments any further method takes, with no such search. Spin–orbit coupling is left out unless it's named. The linearised Boltzmann equation was solved with harmonic phonons and their couplings from density-functional perturbation theory. It leaves out thermal expansion, anharmonicity, defects, and scattering by other electrons or by spins. A mean resistivity is that of the mean conductivity. A mean free path is the Fermi surface's ρλ over the resistivity, unless it's weighted by the current.", "lab_check": "This method missed its lab check. At room temperature the main method differed from the measured phonon-limited resistivities of 10 compounds by a factor of 1.6 on average (7 too low). Studies of one compound can differ by 70%. It differed from 16 less certain values, most of which include defects' resistance, by a factor of 1.9 on average (15 too low).", "conventional_cell_by_method": {"r²SCAN": {"a_A": 4.3774}, "PBEsol": {"a_A": 4.3292}, "RPBE": {"a_A": 4.4136}}, "primitive_cell_in_r²SCAN": {"vectors_A": [[4.3774, 0.0, 0.0], [0.0, 4.3774, 0.0], [0.0, 0.0, 4.3774]], "fractional_sites": [["Zr", 0.0, 0.5, 0.5], ["Zr", 0.5, 0.5, 0.0], ["Zr", 0.5, 0.0, 0.5], ["Al", 0.0, 0.0, 0.0]]}, "by_method": {"r²SCAN": {"resistivity_uohm_cm": {"295 K": 35.9, "373 K": 46.3, "673 K": 86.3}, "at_295_K": {"mean_free_path_nm": 4.08, "current_weighted_mean_free_path_nm": 4.39}, "on_the_0_K_Fermi_surface": {"electron_phonon_coupling": 0.449, "transport_coupling": 0.445, "log_mean_phonon_meV": 16.6, "squared_plasma_energy_eV2": 14.1}}, "PBEsol": {"resistivity_uohm_cm": {"295 K": 31.0, "373 K": 40.1, "673 K": 76.1}, "at_295_K": {"mean_free_path_nm": 4.62, "current_weighted_mean_free_path_nm": 4.96}, "on_the_0_K_Fermi_surface": {"electron_phonon_coupling": 0.399, "transport_coupling": 0.39, "log_mean_phonon_meV": 16.9, "squared_plasma_energy_eV2": 14.4}}, "RPBE": {"resistivity_uohm_cm": {"295 K": 34.7, "373 K": 44.8, "673 K": 84.3}, "at_295_K": {"mean_free_path_nm": 4.3, "current_weighted_mean_free_path_nm": 4.66}, "on_the_0_K_Fermi_surface": {"electron_phonon_coupling": 0.395, "transport_coupling": 0.388, "log_mean_phonon_meV": 16.3, "squared_plasma_energy_eV2": 12.8}}, "r²SCAN with spin–orbit coupling": {"resistivity_uohm_cm": {"295 K": 36.1, "373 K": 46.4, "673 K": 86.4}, "at_295_K": {"mean_free_path_nm": 4.06, "current_weighted_mean_free_path_nm": 4.37}, "on_the_0_K_Fermi_surface": {"electron_phonon_coupling": 0.449, "transport_coupling": 0.445, "log_mean_phonon_meV": 16.6, "squared_plasma_energy_eV2": 14.0}}}, "mean_resistivity_at_295_K": {"range_across_methods_as_percent_of_their_mean": 15.0, "over_copper's_in_the_same_functional": {"r²SCAN": 21.6, "PBEsol": 19.1, "RPBE": 18.6, "r²SCAN with spin–orbit coupling": 21.7}}, "convergence_in_r²SCAN_at_295_K": {"meshes": {"electrons": [12, 12, 12], "phonons": [3, 3, 3], "scattering": [12, 12, 12]}, "compared_with": "only a scattering mesh of half the divisions", "largest_change_of_the_resistivity_along_an_axis_percent": -0.4}, "run_times": ["r²SCAN relaxation of the crystal, with a search for lower electronic states, in the DFT code (4 atoms): 27 s on 16 vCPUs (AMD EPYC).", "PBEsol relaxation of the crystal, with a search for lower electronic states, in the DFT code (4 atoms): 21 s on 32 vCPUs (AMD EPYC).", "RPBE relaxation of the crystal, with a search for lower electronic states, in the DFT code (4 atoms): 28 s on 32 vCPUs (AMD EPYC).", "r²SCAN phonons and phonon-limited resistivity, in the DFT code, 2 runs (4 atoms): 155 to 200 s each on 32 vCPUs (AMD EPYC).", "PBEsol phonons and phonon-limited resistivity, in the DFT code, 2 runs (4 atoms): 134 to 141 s each on 32 vCPUs (AMD EPYC).", "RPBE phonons and phonon-limited resistivity, in the DFT code, 2 runs (4 atoms): 100 to 128 s each on 32 vCPUs (AMD EPYC).", "r²SCAN with spin–orbit coupling phonons and phonon-limited resistivity, in the DFT code, 2 runs (4 atoms): 645 to 736 s each on 32 vCPUs (AMD EPYC)."]}